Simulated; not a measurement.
{"material": "amorphous Ca₀.₆Hf₀.₄O₁.₄ on monolayer MoTe₂", "family": "amorphous insulators on monolayer channels", "design": {"channel": "MoTe2", "host": "Ca", "guest": "Hf", "share": 0.4, "nitrogen": 0}, "what": "one cell of amorphous Ca₀.₆Hf₀.₄O₁.₄", "formula": "Ca27Hf18O63", "method": "Quenched from the melt with the learned potential PET-MAD, which also gave the vibrations, and relaxed with its cell in r²SCAN (our DFT code). The gap with vibrations is from one snapshot, so its difference from the gap at rest is noisy. A gap is at Γ. It passes over one filled level for every 20 anions, and up to as many empty ones that are spread over fewer than ten atoms. The optical permittivity is from r²SCAN in VASP.", "check_against_measurements": {"summary": "This method failed its check, against 20 barriers for holes by photoemission on MoS₂ and WS₂ of one or more layers. A change of insulator was 1.31 eV off (root mean square), where 0.5 was allowed and predicting no change gives 1.28. The values were 1.0 eV off, and the worst, one each of TiO₂ and ZnO, 2.5 eV. Three changes of channel on silica were 0.95 eV off, against 0.57. Six conduction edges by internal photoemission were from 0.4 eV too low to 1.4 eV too high. These figures are from before hydrogen was tethered to the anions in the melt. The channel's gap, which the barrier for electrons subtracts, is unchecked, as are the density, the permittivity and the bonds.", "properties": {}}, "caveats": ["By our own rule, a cell is partly crystallised if its cations' strongest Bragg peak is over half a perfect crystal's. Glassy ones have 0.15 to 0.4 of it, and some lie between.", "The hybrid's gaps of these glasses can miss those of real films by about 2 eV either way. Silica's is 9.9 eV against a measured 8.9 (Afanas'ev and Stesmans, 2000)."], "quench_ps": 14.1, "partly_crystallised": false, "density_g_cm3": 5.169, "optical_permittivity_zz": 3.231, "gap_ev": {"r2scan": 4.046, "hse06": 5.022, "dielectric_dependent_pbe0": 6.287, "dielectric_dependent_pbe0_with_vibrations": 6.16}, "cations": {"Ca": {"anions_around": 5.407, "median_bond_angstrom": 2.344}, "Hf": {"anions_around": 5.389, "median_bond_angstrom": 2.06}}, "largest_force_left_ev_angstrom": 0.02, "structure_from_learned_potential": {"lattice_angstrom": [[11.928, 0.0, 0.0], [0.0, 11.928, 0.0], [0.0, 0.0, 11.928]], "sites_fractional": [["O", 0.1533, 0.0309, 0.5428], ["O", 0.3949, 0.7434, 0.4169], ["Ca", 0.3464, 0.1577, 0.149], ["O", 0.2178, 0.4429, 0.9223], ["O", 0.9095, 0.1115, 0.09], ["Hf", 0.2745, 0.2748, 0.921], ["O", 0.0688, 0.5779, 0.3575], ["Hf", 0.9058, 0.9411, 0.0897], ["O", 0.3997, 0.9712, 0.5646], ["Ca", 0.7195, 0.0994, 0.9896], ["O", 0.9942, 0.9394, 0.2344], ["Ca", 0.8716, 0.5718, 0.3544], ["O", 0.6524, 0.813, 0.6299], ["Hf", 0.2187, 0.5068, 0.3037], ["O", 0.328, 0.6438, 0.9465], ["Hf", 0.9975, 0.0106, 0.5993], ["O", 0.2701, 0.626, 0.1825], ["Hf", 0.0886, 0.5972, 0.5346], ["Hf", 0.8271, 0.339, 0.9484], ["O", 0.5465, 0.0883, 0.0941], ["O", 0.973, 0.2098, 0.3485], ["O", 0.8087, 0.1982, 0.8558], ["Hf", 0.416, 0.5853, 0.4843], ["Ca", 0.8423, 0.7838, 0.5578], ["Hf", 0.4773, 0.0911, 0.4837], ["Ca", 0.8697, 0.5277, 0.7127], ["O", 0.4878, 0.538, 0.096], ["O", 0.3746, 0.9535, 0.8241], ["Hf", 0.5671, 0.5601, 0.2542], ["O", 0.2091, 0.8633, 0.2915], ["Ca", 0.7763, 0.3203, 0.2317], ["Ca", 0.4325, 0.3332, 0.3603], ["Hf", 0.3145, 0.5207, 0.0593], ["Ca", 0.6619, 0.4392, 0.5098], ["Ca", 0.2577, 0.062, 0.7045], ["O", 0.0661, 0.9162, 0.0189], ["O", 0.9231, 0.3748, 0.0962], ["O", 0.7325, 0.5958, 0.2043], ["O", 0.466, 0.4242, 0.5269], ["Ca", 0.0667, 0.3407, 0.7188], ["O", 0.1806, 0.1144, 0.2364], ["O", 0.5869, 0.5972, 0.4223], ["Ca", 0.5247, 0.958, 0.7043], ["Ca", 0.5712, 0.7958, 0.4403], ["O", 0.2453, 0.3474, 0.3387], ["O", 0.898, 0.7361, 0.833], ["O", 0.9898, 0.3346, 0.8854], ["Ca", 0.854, 0.6297, 0.9788], ["Ca", 0.5451, 0.3522, 0.0786], ["O", 0.722, 0.1595, 0.3074], ["Ca", 0.7552, 0.1885, 0.6794], ["O", 0.0851, 0.3251, 0.5327], ["O", 0.8677, 0.9613, 0.9242], ["Ca", 0.9943, 0.1318, 0.9126], ["O", 0.7088, 0.2825, 0.0523], ["O", 0.0841, 0.5246, 0.6882], ["O", 0.7017, 0.5591, 0.6423], ["O", 0.824, 0.3997, 0.4005], ["Hf", 0.0012, 0.8691, 0.8361], ["Ca", 0.2637, 0.866, 0.4846], ["O", 0.2407, 0.2599, 0.7538], ["Hf", 0.4621, 0.9985, 0.9646], ["O", 0.9018, 0.9043, 0.6945], ["O", 0.0662, 0.0291, 0.7667], ["Hf", 0.9285, 0.2973, 0.4877], ["O", 0.4467, 0.6504, 0.6395], ["Ca", 0.1648, 0.6119, 0.8338], ["Ca", 0.3725, 0.7812, 0.2247], ["O", 0.1437, 0.7946, 0.8142], ["O", 0.4704, 0.1519, 0.3085], ["O", 0.6334, 0.708, 0.8512], ["O", 0.9205, 0.6121, 0.5356], ["O", 0.3632, 0.3478, 0.0571], ["Ca", 0.0338, 0.8006, 0.3582], ["O", 0.5668, 0.7433, 0.2325], ["Ca", 0.2932, 0.3575, 0.5829], ["Ca", 0.1749, 0.1844, 0.4158], ["O", 0.5893, 0.119, 0.6015], ["Ca", 0.04, 0.228, 0.1768], ["O", 0.8492, 0.3487, 0.6326], ["Ca", 0.2703, 0.8366, 0.9414], ["O", 0.3524, 0.2004, 0.5049], ["O", 0.4006, 0.5214, 0.3175], ["O", 0.3846, 0.1545, 0.9447], ["O", 0.7409, 0.95, 0.1888], ["Ca", 0.5118, 0.6879, 0.9843], ["O", 0.7835, 0.4799, 0.8854], ["O", 0.4528, 0.8473, 0.0344], ["Hf", 0.1585, 0.9656, 0.1729], ["O", 0.8979, 0.1393, 0.5594], ["O", 0.5958, 0.395, 0.2601], ["O", 0.5688, 0.9703, 0.3842], ["O", 0.2502, 0.5357, 0.4887], ["Hf", 0.5995, 0.6689, 0.6963], ["O", 0.1194, 0.7544, 0.528], ["O", 0.8449, 0.7779, 0.0935], ["Ca", 0.7465, 0.8599, 0.8206], ["O", 0.0316, 0.5758, 0.9685], ["O", 0.1453, 0.2264, 0.0077], ["Ca", 0.8731, 0.0487, 0.3467], ["O", 0.9419, 0.921, 0.4705], ["O", 0.6073, 0.9926, 0.8741], ["O", 0.1658, 0.4435, 0.148], ["Hf", 0.0658, 0.4269, 0.0127], ["O", 0.8053, 0.7598, 0.3625], ["Hf", 0.7331, 0.7714, 0.2176], ["Hf", 0.6089, 0.0619, 0.2504], ["O", 0.2966, 0.9815, 0.0813]]}, "structure_after_r2scan": {"lattice_angstrom": [[11.673, 0.091, -0.044], [0.091, 12.392, -0.087], [-0.044, -0.087, 11.78]], "sites_fractional": [["O", 0.1521, 0.0231, 0.5391], ["O", 0.3801, 0.7262, 0.4283], ["Ca", 0.3638, 0.1413, 0.1564], ["O", 0.1951, 0.4536, 0.9198], ["O", 0.9115, 0.1034, 0.0953], ["Hf", 0.2783, 0.2858, 0.9255], ["O", 0.0692, 0.5524, 0.3623], ["Hf", 0.9041, 0.939, 0.0869], ["O", 0.4177, 0.9462, 0.5455], ["Ca", 0.7198, 0.1047, 0.9869], ["O", 0.0019, 0.935, 0.2275], ["Ca", 0.8758, 0.5639, 0.3442], ["O", 0.6577, 0.806, 0.6289], ["Hf", 0.2208, 0.4878, 0.3098], ["O", 0.3055, 0.6547, 0.9541], ["Hf", 0.9947, 0.0084, 0.5986], ["O", 0.2484, 0.6104, 0.1932], ["Hf", 0.0876, 0.595, 0.5343], ["Hf", 0.8119, 0.3438, 0.9513], ["O", 0.5493, 0.07, 0.0992], ["O", 0.9872, 0.2091, 0.3502], ["O", 0.816, 0.2068, 0.8555], ["Hf", 0.4196, 0.5764, 0.493], ["Ca", 0.8526, 0.7808, 0.549], ["Hf", 0.4773, 0.0817, 0.4837], ["Ca", 0.8786, 0.5082, 0.7017], ["O", 0.4742, 0.5689, 0.1061], ["O", 0.3723, 0.975, 0.8113], ["Hf", 0.5694, 0.5721, 0.2589], ["O", 0.2169, 0.8631, 0.2898], ["Ca", 0.7744, 0.3116, 0.2312], ["Ca", 0.4577, 0.3381, 0.3467], ["Hf", 0.302, 0.5301, 0.0556], ["Ca", 0.677, 0.4387, 0.5126], ["Ca", 0.2592, 0.0827, 0.6964], ["O", 0.0729, 0.9134, 0.0124], ["O", 0.9163, 0.3576, 0.0939], ["O", 0.7295, 0.6108, 0.1914], ["O", 0.4766, 0.4164, 0.5199], ["Ca", 0.0927, 0.365, 0.7436], ["O", 0.1866, 0.1081, 0.2278], ["O", 0.5907, 0.6, 0.4304], ["Ca", 0.531, 0.9546, 0.7011], ["Ca", 0.5477, 0.8071, 0.4515], ["O", 0.2636, 0.3353, 0.3546], ["O", 0.919, 0.7371, 0.8479], ["O", 0.9531, 0.4082, 0.8686], ["Ca", 0.8265, 0.6316, 0.9809], ["Ca", 0.5689, 0.4058, 0.049], ["O", 0.7293, 0.1604, 0.3143], ["Ca", 0.7492, 0.1855, 0.6763], ["O", 0.0838, 0.3203, 0.5539], ["O", 0.8709, 0.969, 0.92], ["Ca", 0.9886, 0.1248, 0.9106], ["O", 0.6979, 0.2736, 0.0535], ["O", 0.0799, 0.5364, 0.6928], ["O", 0.7064, 0.5508, 0.654], ["O", 0.8355, 0.3959, 0.3933], ["Hf", 0.0081, 0.8735, 0.8323], ["Ca", 0.2557, 0.8588, 0.4941], ["O", 0.2618, 0.2738, 0.7581], ["Hf", 0.4624, 0.0019, 0.9579], ["O", 0.9041, 0.8981, 0.6918], ["O", 0.0677, 0.0308, 0.765], ["Hf", 0.9305, 0.2917, 0.4906], ["O", 0.4528, 0.639, 0.651], ["Ca", 0.1171, 0.6307, 0.8549], ["Ca", 0.3599, 0.7492, 0.2382], ["O", 0.1493, 0.7981, 0.7972], ["O", 0.4776, 0.1519, 0.3185], ["O", 0.6501, 0.7015, 0.8539], ["O", 0.9149, 0.6018, 0.5334], ["O", 0.3828, 0.3805, 0.0232], ["Ca", 0.0308, 0.8015, 0.3483], ["O", 0.5647, 0.7515, 0.253], ["Ca", 0.3014, 0.3464, 0.57], ["Ca", 0.1784, 0.1741, 0.415], ["O", 0.5868, 0.1082, 0.6055], ["Ca", 0.0468, 0.2266, 0.1702], ["O", 0.8203, 0.3428, 0.6178], ["Ca", 0.2767, 0.844, 0.9238], ["O", 0.3418, 0.1721, 0.5299], ["O", 0.4034, 0.5195, 0.3203], ["O", 0.3704, 0.1577, 0.9642], ["O", 0.7542, 0.952, 0.2037], ["Ca", 0.5031, 0.6841, 0.9667], ["O", 0.7149, 0.4713, 0.9373], ["O", 0.4646, 0.8474, 0.9908], ["Hf", 0.1675, 0.9606, 0.1679], ["O", 0.8997, 0.1382, 0.5597], ["O", 0.6075, 0.4145, 0.2482], ["O", 0.5805, 0.969, 0.3841], ["O", 0.2521, 0.5248, 0.4969], ["Hf", 0.6106, 0.6673, 0.6962], ["O", 0.1061, 0.7479, 0.518], ["O", 0.8151, 0.7935, 0.0716], ["Ca", 0.75, 0.8558, 0.8335], ["O", 0.0119, 0.5839, 0.0195], ["O", 0.1212, 0.2504, 0.9801], ["Ca", 0.8864, 0.0521, 0.3399], ["O", 0.9397, 0.9235, 0.4654], ["O", 0.6125, 0.9995, 0.8688], ["O", 0.1676, 0.4216, 0.1518], ["Hf", 0.0517, 0.4346, 0.0196], ["O", 0.8355, 0.7511, 0.346], ["Hf", 0.7318, 0.777, 0.2188], ["Hf", 0.6204, 0.0591, 0.2558], ["O", 0.3089, 0.9735, 0.077]]}, "run_times": ["r²SCAN and HSE06 on the channel in our DFT code, 2 runs (3 to 12 atoms): 17 to 235 s each on 16 vCPUs (AMD EPYC, Intel Xeon).", "melt, quench and vibrations of the glass with PET-MAD, 6 runs (108 atoms): 1,564 to 2,542 s each on 4 vCPUs (AMD EPYC).", "r²SCAN relaxation of the glass in our DFT code, 6 runs (108 atoms): 190 to 633 s each on 16 vCPUs (AMD EPYC, Intel Xeon).", "levels of the glass in our DFT code, once with HSE06 and twice with dielectric-dependent PBE0, 6 runs (108 atoms): 453 to 905 s each on 16 vCPUs (AMD EPYC, Intel Xeon).", "melt and quench of the film with PET-MAD, 16 runs (156 atoms): 2,237 to 2,769 s each on 4 vCPUs (AMD EPYC).", "relaxation of the sheet on the film with PET-MAD and D3, 16 runs (192 atoms): 594 to 1,136 s each on 4 vCPUs (AMD EPYC).", "r²SCAN+rVV10 relaxation of the stack in our DFT code, 16 runs (192 atoms): 153 to 518 s each on 16 vCPUs (AMD EPYC, Intel Xeon)."]}